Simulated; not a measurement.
{"formula": "TbCo3B2", "space_group": "P6/mmm", "property": "electric field gradients and quadrupole couplings", "method": {"name": "r²SCAN", "program": "our DFT code", "known_error": "In our tests on 74 crystals, none a known magnet or with a U, 83 quadrupole couplings lay typically 10% from the measured ones, but small ones can be far off, and in four salts with nearly degenerate d orbitals Fe's Mössbauer splittings were mostly 1.6 to 3 times too large."}, "notes": ["The gradients are for atoms at rest. Vzz is the tensor's principal value of largest size. A coupling is the size of eQVzz/h, for the isotope's tabulated quadrupole moment Q (Stone, IAEA, INDC(NDS)-0833, 2021).", "In our tests on five metals of lanthanides with 4f in the core, each relaxed in both codes, our DFT code's and VASP's gradients at atoms other than the lanthanide and Pt differed by up to a quarter, and small ones and their asymmetries by more.", "Any hyperfine field from the 4f moments of Tb is left out.", "The remaining notes are on the crystal's structure and ground state.", "Tb is calculated as trivalent, with its 4f electrons held in the core, so their moment and levels are left out. Its PAW file is pslibrary's, regenerated with an added f projector that was set by agreement with VASP.", "r²SCAN puts the magnetic metals Cr, Fe and Co too low in energy beside many of their compounds, so one that has been made can seem unstable, most of all where that element is among its competing phases.", "r²SCAN can give a metal moments that are too large, or that the real one lacks, and can choose the wrong order."], "caution": "Some of these results are doubtful; see the notes after them.", "structure": {"cell": {"a": 5.037, "c": 2.938}, "sites": [["Tb", "1a", 0, 0, 0], ["Co", "3g", 0.5, 0, 0.5], ["B", "2c", "1/3", "2/3", 0]], "relaxed_in": "r²SCAN", "starting_structure": "a measured one from the Crystallography Open Database"}, "values": {"sites": {"Tb": {"Vzz_1e21_V_per_m2": null}, "Co": {"Vzz_1e21_V_per_m2": 3.86, "asymmetry": 0.85, "isotope": "59Co", "quadrupole_coupling_size_MHz": 39.2, "highest_NQR_line_MHz": 7.76}, "B": {"Vzz_1e21_V_per_m2": -0.2, "asymmetry": 0.14, "Vzz_axis": "along c", "isotope": "11B", "quadrupole_coupling_size_MHz": 0.199, "highest_NQR_line_MHz": 0.1}}}, "ground_state": {"method": "r²SCAN", "program": "our DFT code", "energy_above_hull_meV_per_atom": 27, "magnetic_order_without_4f_moments": "antiferromagnetic"}, "notes_on_the_results": {"notes": ["In 10²¹ V/m², Vzz comes out as +35.7 (asymmetry 0.00) at Tb. That isn't given as a value, since the 4f electrons are frozen as a round shell, which leaves out their own gradient.", "By Löwdin's projections, B's p orbital along the axis of Vzz holds 0.92 electrons, and the two across it 0.92 each on average. These counts move charge from anions to cations, so they compare only between sites with like neighbours, and to about 0.03 electron. In our tests an imbalance of under 0.2 electron followed the gradient poorly.", "At Co, a coarser mesh of k-points may change the gradient by up to a quarter, or by 0.04 × 10²¹ V/m² where it is small.", "The gradients are those of the magnetic state, whose order, uneven filling of the orbitals or slight distortion can give a site a gradient or an asymmetry that the structure's symmetry forbids. Where it makes a site's atoms differ, the largest is given. Vzz runs from +3.73 to +3.86 at Co. An NQR line leaves out the hyperfine field of that order, which would split it.", "Where the asymmetry is near 1, Vzz's sign and axis say little."]}, "run_times": {"this_property": ["Our DFT code, r²SCAN single point with electric field gradients, 2 runs (12 atoms, spin-polarised): 39 s (672 k-points) and 83 s (1,350 k-points) on 16 vCPUs (AMD EPYC).", "Our DFT code, r²SCAN single point (12 atoms, 850 k-points, spin-polarised): 53 s on 16 vCPUs (AMD EPYC).", "Together these used 47 vCPU-minutes."]}}